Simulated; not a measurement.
{"formula": "BaAsSe3", "space_group": "P2_1/c", "property": "point defect", "of": {"defect": "N on Se's site", "site": ["Se", "4e", 0.1269, 0.1938, 0.9536]}, "method": {"name": "HSE06 supercell at one k-point, with the atoms held where r²SCAN+rVV10 left them after a search in PBEsol, and corrected for its size", "program": "VASP 6.6.1, with our DFT code for the band gap and the permittivities, and pydefect 0.10.1 for the correction", "known_error": "Only two deep acceptors' levels were checked, which were 0.06 and 0.13 eV deeper than measured; it binds localised holes less deeply than our study in r²SCAN, by up to 2 eV in the widest gaps."}, "notes": ["Only the nearest neighbours are listed, so longer bonds may be left out.", "The remaining notes are on the crystal's structure and ground state.", "The gap in r²SCAN+rVV10 is typically 20 to 30% too narrow, by our tests."], "caution": "Some of these results are doubtful; see the notes after them.", "values": {"host_band_gap_eV": 2.42, "stable_charges": [1, 0, -1], "transition_levels": [{"charges": "+1/0", "above_valence_band_eV": 0.9, "below_conduction_band_eV": 1.51}, {"charges": "0/-1", "above_valence_band_eV": 0.95, "below_conduction_band_eV": 1.47}]}, "structure": {"cell": {"a": 7.187, "b": 8.158, "c": 12.392, "beta": 124.15}, "sites": [["Ba", "4e", 0.207, 0.1025, 0.2495], ["As", "4e", 0.1257, 0.614, 0.067], ["Se", "4e", 0.1269, 0.1938, 0.9536], ["Se", "4e", 0.2936, 0.7083, 0.965], ["Se", "4e", 0.3602, 0.5047, 0.2722]], "relaxed_in": "r²SCAN+rVV10", "starting_structure": "a calculated one from the Alexandria database"}, "ground_state": {"method": "r²SCAN+rVV10", "program": "our DFT code", "energy_above_hull_meV_per_atom": 11, "magnetic_order": "none"}, "notes_on_the_results": {"notes": ["Charges from +1 to −1 were calculated, in a supercell of 60 atoms whose images lie 10.9 Å apart. There, at one mean-value k-point, away from Γ, VASP relaxed twelve defect structures with PBEsol, and then, with r²SCAN+rVV10, the best at each charge that the defect held. A relaxation stops, often at its first step in the second functional, once it is predicted to gain under 4 meV more in the first or 8 meV in the second, and that gain is counted. One that runs out of steps may have up to 50 meV left. The size correction (after Kumagai and Oba) uses a static permittivity of 9.6 to 11.0 by axis. Of three sites it is on the one that is lowest at a charge of −1, by 0.19 and 0.26 eV in PBEsol. Its other charges were started only there, and on another site its levels may differ.", "VASP then ran HSE06 on four of the defect's structures and on the perfect cell, with the atoms held. Those are the states that were stable in r²SCAN or might become so, and the hybrid hasn't tested any other charge. The valence-band top is the perfect cell's highest level, moved by r²SCAN's step from its k-point to the true top, and the gap of 2.4 eV is HSE06's by our DFT code.", "As the Fermi level rises through the gap, the defect's charge goes from +1 to 0, then −1. (+1/0) lies 0.90 eV above the valence-band top and 1.51 eV below the conduction-band bottom. (0/−1) lies 0.95 eV above the valence-band top and 1.47 eV below the conduction-band bottom.", "Counting from the valence-band top, the study from r²SCAN+rVV10's energies, in the same gap, has (+1/0) at 0.77 eV; (0/−1) at 0.87 eV. That study's energy at a charge of 0 isn't plain r²SCAN's, whose self-interaction tends to spread a carrier. The trapped hole's energy is taken from its orbital, as calculated in the same structure without that carrier.", "At a charge of −1, it has 1 As at 1.71 Å, where Se had 1 As at 2.30 Å, and lies 0.5 Å off the site. At a charge of 0, with one unpaired electron and 72% of the atoms' spin on one N, it has 1 As at 1.74 Å, where Se had 1 As at 2.30 Å, and lies 1.0 Å off the site. At a charge of +1, it has 1 As at 1.84 Å and 1 Se at 1.86 Å, where Se had 1 As at 2.30 Å, and lies 0.6 Å off the site, and one Se atom has moved 2.4 Å towards the defect's site.", "At a charge of 0, HSE06 leaves a force of 0.8 eV/Å, net of any in the perfect cell, on an atom, so that state might gain up to some tenths of an eV by relaxing. With self-interaction taken out, the study in r²SCAN traps a hole 0.87 eV from the valence-band top, at a charge of 0. Methods can differ by half an eV or more on such a carrier, even on one structure.", "The charge 0 is stable by only 0.02 eV, which is within this method's error, so it may not be stable at all. HSE06 often makes so wide a gap too narrow, by a few tenths of an eV or, in the widest, by over 2 eV, so levels may lie further from one edge or both than is given, and one just inside the true gap may be missed."]}, "run_times": {"this_property": ["Our DFT code, r²SCAN single point (20 atoms, 24 k-points): 21 s on 4 vCPUs (AMD EPYC).", "Our DFT code, r²SCAN single point (20 atoms, 72 k-points): 15 s on 16 vCPUs (AMD EPYC).", "Our DFT code, r²SCAN single point with band energies, 4 runs (20 atoms): from 12 s (36 k-points, bands at 4 k-points) to 21 s (24 k-points, bands at 36 k-points) on 16 vCPUs (AMD EPYC), summing to 71 s.", "Our DFT code, HSE06 single point with band energies (20 atoms, 24 k-points, bands at 5 k-points): 5.6 min on 32 vCPUs (AMD EPYC).", "Our DFT code, r²SCAN DFPT Γ-point phonons, permittivity and Born charges with their ground state (20 atoms, 24 k-points, further k-points of its own for the field's response): 2.4 min on 16 vCPUs (AMD EPYC).", "pydefect, finite-size charge corrections, 41 runs: 2 to 5 s each on 4 vCPUs, summing to 2.1 min.", "Its runs, timed or not, include those on the perfect crystal, and the semilocal search for the defect's structures."]}}